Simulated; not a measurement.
{"formula": "VHBr4", "space_group": "C2/c", "property": "effective masses", "method": {"name": "r²SCAN+U+rVV10 without spin–orbit coupling or phonons, as the bare bands' conductivity masses, averaged over each edge's carriers at 300 K", "program": "The DFT code and BoltzTraP2 26.3.1"}, "notes": ["A carrier's mass is the harmonic mean over directions.", "The distance to the next band is the least at one k-point, among the states within 0.1 eV of the edge.", "A density-of-states mass is that of one band with both spins which would hold as many carriers.", "The moments are held in their order, which a real crystal may have lost at 300 K. Another order, even of nearly the same energy, can halve or double a heavy mass.", "Values are capped at 50 mₑ. A heavier mass is only rough, and the interpolation's noise can make it far too light.", "These masses can depend strongly on the U, and with the same U two codes differed by a quarter in one of our tests. Real carriers in such a crystal may hop as small polarons, which are left out.", "Coordinates of k are in the reciprocal axes of the conventional cell.", "The remaining notes are on the crystal's structure and ground state.", "In our tests on five chlorides and bromides, the gap in r²SCAN with a U was up to 1.5 eV too narrow.", "r²SCAN+U+rVV10 can choose the wrong magnetic order, or give one to a crystal that really has none."], "caution": "Some of these results are doubtful; see the notes after them.", "values": {"electron_mass_mₑ": 10, "electron_masses_by_direction_mₑ": {"at 21° from [10−1]": 3.9, "at 16° from [101]": 32, "along b": "over 50"}, "electron_mass_within_layers_mₑ": 7.0, "electron_density_of_states_mass_mₑ": 9.0, "effective_density_of_conduction_states_at_300_K_per_cm3": 6.8e+20, "conduction_bottom_at": "near k = (0.4, 0.07, −0.13)", "distance_to_the_next_conduction_band_of_its_spin_eV": 0.0, "distance_to_the_conduction_bottom_of_the_other_spin_eV": 1.29, "hole_mass_mₑ": 2.3, "hole_masses_by_direction_mₑ": {"along [10−1]": 0.99, "at 5° from [101]": 3.7, "along b": "over 50"}, "hole_mass_within_layers_mₑ": 1.6, "hole_density_of_states_mass_mₑ": 4.0, "effective_density_of_valence_states_at_300_K_per_cm3": 2e+20, "valence_top_at": "near k = (0.26, 0.15, 0.36)", "distance_to_the_next_valence_band_of_its_spin_eV": 0.06, "distance_to_the_valence_top_of_the_other_spin_eV": 0.49}, "structure": {"cell": {"a": 5.945, "b": 17.84, "c": 6.507, "beta": 92.38}, "sites": [["V", "4e", 0, 0.0499, 0.25], ["H", "4e", 0, 0.647, 0.25], ["Br", "8f", 0.238, 0.0488, 0.5889], ["Br", "8f", 0.251, 0.1528, 0.1108]], "relaxed_in": "r²SCAN+U+rVV10 (U = 1 eV on V)", "starting_structure": "a calculated one from the Alexandria database"}, "ground_state": {"method": "r²SCAN+U+rVV10", "program": "dft", "energy_above_hull_meV_per_atom": 52, "magnetic_order": "ferromagnetic", "kind_of_order_is_decided_in_this_method": false}, "notes_on_the_results": {"notes": ["Electrons, whose edge lies at a point near k = (0.4, 0.07, −0.13): 3.91 mₑ at 21° from [10−1], 32.5 at 16° from [101] and 110 along b, with a harmonic mean of 10.2. Within the layers the mass runs from 3.91 mₑ at 21° from [10−1] to 32.5 at 16° from [101], with a harmonic mean of 6.98. Their density-of-states mass, that of one band with both spins which would hold as many carriers as all their valleys do, is 9.00 mₑ. At the edge's own wavevector, the next band of its spin lies 0.15 eV higher. Among the states within 0.1 eV of the edge, that vertical distance falls to zero. The other spin's edge lies about 1.29 eV higher.", "Holes, whose edge lies at a point near k = (0.26, 0.15, 0.36): 0.99 mₑ along [10−1], 3.72 at 5° from [101] and 71 along b, with a harmonic mean of 2.31. Within the layers the mass runs from 0.99 mₑ along [10−1] to 3.72 at 5° from [101], with a harmonic mean of 1.56. Their density-of-states mass, that of one band with both spins which would hold as many carriers as all their valleys do, is 3.96 mₑ. At the edge's own wavevector, the next band of its spin lies 0.35 eV lower. Among the states within 0.1 eV of the edge, that vertical distance falls to about 0.06 eV. The other spin's edge lies about 0.49 eV lower.", "HSE06 puts the conduction bottom at Γ, so the electrons' masses may differ from these.", "HSE06 puts the valence top near k = (0.33, 1, 0.33), so the holes' masses may differ from these.", "The gap of these bands, 1.20 eV, is well under HSE06's, 2.41, but HSE06 can overstate the gaps of such compounds, so either may be the nearer.", "The remaining notes are on the crystal's structure and ground state.", "The magnetic order is undecided, since the lowest states are too close to rank with confidence."], "on_the_method": {"known_error": "We have no test on magnets or on bands as narrow as its electrons', whose masses depend strongly on the functional and the U, and whose real carriers often hop as small polarons."}}, "run_times": {"this_property": ["r²SCAN+U+rVV10 single point with band energies, 6 runs (12 atoms, 144 k-points, spin-polarised): from 14 s (bands at 2 k-points) to 67 s (bands at 320 k-points) on 16 vCPUs (Intel Xeon), summing to 4.2 min.", "BoltzTraP2, band interpolation and Boltzmann transport (12 atoms, 7 bands, 585 irreducible k-points): 7 s on 4 vCPUs (AMD EPYC).", "Together these used 67 vCPU-minutes."]}}